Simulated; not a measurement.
{"formula": "C8H8CdN4S2", "space_group": "C2/c", "property": "band gap", "method": {"name": "HSE06, without phonons or spin–orbit coupling, but for the values that name the coupling", "program": "dft"}, "notes": ["Coordinates of k are in the reciprocal axes of the conventional cell."], "values": {"band_gap_eV": 4.37, "gap_type": "direct", "valence_top_at": "zone-boundary point k = (0, 1, 0)", "conduction_bottom_at": "zone-boundary point k = (0, 1, 0)", "least_direct_gap_eV": 4.37, "band_gap_with_spin_orbit_eV": 4.37}, "structure": {"cell": {"a": 10.548, "b": 12.759, "c": 8.339, "beta": 104.73}, "sites": [["Cd", "4e", 0, 0.2109, 0.25], ["C", "4e", 0, 0.5774, 0.25], ["C", "4e", 0, 0.7951, 0.25], ["C", "8f", 0.0597, 0.2597, 0.8937], ["C", "8f", 0.0596, 0.369, 0.8945], ["C", "8f", 0.2311, 0.3813, 0.4633], ["N", "8f", 0.1156, 0.204, 0.042], ["N", "8f", 0.1539, 0.3344, 0.3633], ["H", "4e", 0, 0.4926, 0.25], ["H", "4e", 0, 0.8801, 0.25], ["H", "8f", 0.1047, 0.4111, 1.0077], ["H", "8f", 0.1349, 0.1275, 0.0218], ["H", "8f", 0.1986, 0.2382, 0.1113], ["S", "8f", 0.1631, 0.0513, 0.3978]], "relaxed_in": "r²SCAN+rVV10", "starting_structure": "a measured one from the Crystallography Open Database"}, "ground_state": {"method": "r²SCAN+rVV10", "program": "dft", "energy_above_hull_meV_per_atom": 189, "band_gap_eV": 3.62, "magnetic_order": "none"}, "notes_on_the_results": {"notes": ["Spin–orbit coupling doesn't change the gap in r²SCAN on this structure, and so is taken not to change HSE06's."], "on_the_method": {"known_error": "In our tests on crystals other than halides to which it gave 4 to 6 eV, HSE06 missed 14 measured band gaps by 0.4 eV on average, nearly always too narrow, and 28 edges of absorption by as much, either way."}}, "run_times": {"this_property": ["HSE06 single point with band energies (46 atoms, 12 k-points, bands at 3 k-points): 35 s on 16 vCPUs (AMD EPYC).", "r²SCAN single point, 2 runs (46 atoms): 11 s (24 k-points) and 15 s (84 k-points) on 16 vCPUs (AMD EPYC).", "r²SCAN single point with band energies, 2 runs (46 atoms, 24 k-points): 11 s (bands at 5 k-points) and 22 s (bands at 50 k-points) on 16 vCPUs (AMD EPYC).", "r²SCAN+SOC single point with band energies (46 atoms, 24 k-points, with a search for the band edges over many further k-points): 27 s on 16 vCPUs (AMD EPYC).", "Together these used 32 vCPU-minutes.", "Of these, the runs added for a study of the band edges with spin–orbit coupling (methods run: r²SCAN, r²SCAN+SOC) used 23 vCPU-minutes.", "A calculation may also rest on runs that weren't added for it."]}}